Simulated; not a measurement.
{"step": "CH2CHNH2* → CHCHNH2* + H*", "face": "NiSi₂(111)", "about": "Part of a network of reactions for the thermal atomic layer deposition of NiSi2 on itself. The slab was cut from the crystal at rev-vdW-DF2's lattice (a = 5.437 Å), and is 10.9 Å thick, with its lowest 50% of atoms held and Si outermost. In rev-vdW-DF2 it had the lowest surface energy of 18 endings of 9 low-index faces that aren't polar, each in its smallest cell, at chemical potentials midway between those of the film's equilibria with its two neighbouring solids. In rev-vdW-DF2's tests of this slab with Cl, CO and an adatom, a finer k-mesh than the energies' moved an energy of adsorption by up to 0.02 eV (2.5%), a wider cell (where the site was the same) by 0.009 eV (1.1%), and more held layers by 0.01 eV (1.2%), where the percentages are of those energies' mean size.", "method": "Plane-wave PAW DFT in our DFT code. rev-vdW-DF2 made the structures and vibrations, from starts that learned potentials proposed, and r²SCAN+rVV10, optB88-vdW and RPBE are single points on those structures. optB88-vdW is close kin to rev-vdW-DF2, so their agreement shows little, and RPBE has no dispersion, so it binds large fragments too weakly. A star marks what is adsorbed. Each fragment is alone in its cell on a clean face, where a film that grows is crowded and rough. Energies are electronic, with no zero-point energy unless they say so. The slab is Ni36Si72, with its lowest 54 atoms held, in a cell of 1.15 nm² by 27.5 Å, with a dipole correction. Its k-mesh is 2×2 shifted for structures and 3×3 shifted for energies, which are extrapolated from a Gaussian smearing of 0.2 eV. Each energy had a search for lower electronic states. rev-vdW-DF2's also tested for a magnet, and the other methods have spin only where it found one. Wavenumbers are with the slab held still, so by the reduced mass the stretch of a bond to one of its atoms is too low, by up to about half where that atom is much the lighter. Reactants and products are each at their lowest found, and apart, from runs that aren't among those timed here. Free molecules and solids were relaxed in rev-vdW-DF2 too, in cells and meshes of their own, and each method has one cutoff for them and the slab. Atoms count as bonded within 1.22 times the sum of their covalent radii plus 0.1 Å, and hollows of different stacking aren't told apart.", "search": "The learned potential PET-MAD began 18 scans and 40 guesses with the bonds half made, and refined the lowest, which it also tried at 24 other places. Another learned potential climbed from 32 copies of the lowest tops. DFT tried 4 of the lowest paths, and a lower one may exist. Moves between sites and conformers are taken to be faster than the step. One calculator jumped between all these structures, which is the likely cause of any warning on its trajectory's energy.", "known_errors": ["Against 15 barriers of small molecules on Ru, Rh, Ir and NiAl, derived from measurements (three are those of functionals that match molecular beams, one of them RPBE), the mean absolute error was 0.41 eV (46% of the mean size) in rev-vdW-DF2, 0.50 (55%) in r²SCAN+rVV10, 0.35 (39%) in optB88-vdW and 0.16 (18%) in RPBE. On average rev-vdW-DF2 put the 7 from the gas 0.56 eV (77%) too low, the 5 splittings on the surface 0.29 eV (31%) too low and the 3 recombinations 0.28 eV (22%) too high. In rev-vdW-DF2, 29 differences between them of over 0.2 eV (0.87 on average) were 58% off, and 86% had the right sign. So rev-vdW-DF2 missed our pass mark (0.2 eV and 25%, with differences under 50% off and 85% right in sign). RPBE met it. Trends between faces are barely tested. No measured case had a halogen, a precursor or a large ligand, or was on Mo or a silicide.", "A random 162 steps were searched again on PET-MAD alone, about three times as hard and from another seed. In rev-vdW-DF2 its top was over 0.1 eV lower (about 14% of a typical barrier) in 24, and that much higher in 11. Only 10 of the lower ones were converged saddles that lead to the products, and those were at most 0.5 eV lower.", "As a test of the program alone, VASP made r²SCAN+rVV10 single points on the same structures for 1099 steps of smaller fragments without spin. Its barriers differed from our DFT code's by a mean 0.004 eV (0.6% of their mean size), and by at most 0.03."], "outcome": "The top is a saddle that was converged on DFT's forces, with a negative curvature along its mode. DFT relaxations from its two sides gave the structures before and after it. Those could stop at 0.05 eV/Å, so either may be a shelf and no true minimum.", "top_above_the_reactants_eV": {"rev-vdW-DF2": 1.25, "r²SCAN+rVV10": 1.3, "optB88-vdW": 1.31, "RPBE": 1.17, "range": "0.14 eV, 11% of their mean size (0.06 eV without RPBE)"}, "top_above_the_free_molecule_eV": {"rev-vdW-DF2": 0.17, "r²SCAN+rVV10": 0.05, "optB88-vdW": 0.22, "RPBE": 0.91, "range": "0.86 eV, 255% of their mean size (0.17 eV without RPBE)", "signs": "agree"}, "reaction_energy_eV": {"rev-vdW-DF2": 0.12, "r²SCAN+rVV10": 0.02, "optB88-vdW": 0.06, "RPBE": -0.06, "range": "0.18 eV, of values near zero (0.10 eV without RPBE)", "signs": "differ, but only by RPBE's"}, "rates": {"about": "By transition-state theory, at kT/h over the highest in free energy of the top and the two sides, with no tunnelling, diffusion or count of equivalent paths. Where two fragments meet, a constant is per site, and is to be multiplied by both coverages. The adsorbate's atoms vibrate harmonically on a rigid slab, with imaginary modes and those under 50 cm⁻¹ raised to that, which understates the entropy of what is loosely bound.", "°C": [200, 300, 400], "forward": {"rev-vdW-DF2_zero_point_change_to_the_top_eV": -0.23, "rev-vdW-DF2_prefactor_over_the_top_at_300_°C_per_s": "1.6e+14", "log10_rate_constant_per_s": {"rev-vdW-DF2": [3.1, 5.2, 6.7], "r²SCAN+rVV10": [2.6, 4.7, 6.3], "optB88-vdW": [2.5, 4.7, 6.2], "RPBE": [3.9, 5.9, 7.2], "range": [1.4, 1.2, 1.0], "range_without_RPBE": [0.6, 0.5, 0.5]}}, "backward": {"rev-vdW-DF2_zero_point_change_to_the_top_eV": -0.08, "rev-vdW-DF2_prefactor_over_the_top_at_300_°C_per_s": "3.4e+12", "log10_rate_constant_per_s": {"rev-vdW-DF2": [1.3, 3.2, 4.7], "r²SCAN+rVV10": [-0.3, 2.0, 3.6], "optB88-vdW": [0.0, 2.3, 3.8], "RPBE": [0.2, 2.4, 3.9], "range": [1.6, 1.2, 1.1], "range_without_RPBE": [1.6, 1.2, 1.1]}}, "from_the_gas": {"about": "Of an ideal gas that is trapped at every collision, and then either leaves or takes this step, on 15 sites a nm².", "collisions_per_site_and_s_at_10_Pa": [12000.0, 11000.0, 10000.0], "log10_chance_per_collision": {"rev-vdW-DF2": [-4.9, -4.7, -4.5], "r²SCAN+rVV10": [-3.6, -3.7, -3.6], "optB88-vdW": [-5.4, -5.2, -4.9], "RPBE": [-12.8, -11.2, -10.1], "range": [9.2, 7.5, 6.5], "range_without_RPBE": [1.8, 1.5, 1.3]}}}, "in_rev-vdW-DF2": {"apart": {"CH2CHNH2*": "C to 1 Si (×2); N to 1 Si", "CHCHNH2*": "C to 1 Si", "H*": "H to 1 Si"}, "along_the_path": {"before": {"eV_against_the_top_on_the_structures_mesh": -1.11, "parting_C1–H2_Å": 1.1, "bonded": "C to 1 Si"}, "top": {"eV_against_the_top_on_the_structures_mesh": 0.0, "parting_C1–H2_Å": 1.58, "bonded": "C to 1 Si; H to 1 Ni"}, "after": {"eV_against_the_top_on_the_structures_mesh": -0.59, "parting_C1–H2_Å": 3.04, "bonded": "C to 1 Si; H to 1 Ni and 1 Si"}}, "at_the_top": {"bonds_to_the_slab_Å": {"C1–Si(s)": [1.9], "H2–Ni(s)": [1.7]}, "own_bonds_Å": {"C1–H3": 1.1, "C1–C4": 1.39, "C4–H5": 1.09, "C4–N6": 1.34, "N6–H7": 1.01, "N6–H8": 1.03}, "bader_charge_e": -0.43, "bader_charges_e": {"C1": -0.71, "H2": 0.01, "H3": 0.05, "C4": 0.5, "H5": 0.05, "N6": -1.14, "H7": 0.41, "H8": 0.4}, "work_function_eV": {"clean": 4.74, "with_it": 3.8}, "d_band_centre_of_the_bonded_atoms_when_clean_eV": -2.67, "largest_move_of_a_slab_atom_Å": 0.06, "wavenumbers_cm-1": "842i 68 99 155 173 317 425 456 574 578 621 837 878 974 1046 1075 1298 1312 1527 1595 3032 3062 3277 3553", "structure_Å": "C1 0.00 0.00 1.83; H2 -0.13 -1.26 0.89; H3 -1.01 0.22 2.19; C4 0.89 -0.46 2.78; H5 0.53 -0.70 3.79; N6 2.17 -0.79 2.55; H7 2.76 -1.15 3.29; H8 2.67 -0.46 1.71; Si(s) 0.28 0.55 0.04; Ni(s) 0.27 -1.74 -0.68"}}, "notes": ["No barrier was sought between the gas and its adsorbed state."], "run_times": ["a search for a fragment's poses with the learned potential PET-MAD (116 atoms): 704 s on 16 vCPUs (Intel Xeon).", "a search for a step's saddles with the learned potential PET-MAD (116 atoms): 2,090 s on 16 vCPUs (Intel Xeon).", "rev-vdW-DF2 search for a saddle and its ends in our DFT code, with the learned potential PET-MAD choosing the steps, 2 runs (116 atoms): 684 to 729 s each on 16 vCPUs (AMD EPYC).", "rev-vdW-DF2 relaxation of a slab in our DFT code (108 atoms): 33 s on 16 vCPUs (AMD EPYC).", "rev-vdW-DF2 single point on a slab in our DFT code, with a search for lower electronic states, 3 runs (108 to 116 atoms): 26 to 825 s each on 16 vCPUs (AMD EPYC, Intel Xeon).", "r²SCAN+rVV10 single point on a slab in our DFT code, with a search for lower electronic states, 2 runs (108 to 116 atoms): 128 to 158 s each on 16 vCPUs (AMD EPYC).", "optB88-vdW single point on a slab in our DFT code, with a search for lower electronic states, 2 runs (108 to 116 atoms): 47 to 74 s each on 16 vCPUs (AMD EPYC).", "RPBE single point on a slab in our DFT code, with a search for lower electronic states, 2 runs (108 to 116 atoms): 45 to 109 s each on 16 vCPUs (AMD EPYC, Intel Xeon).", "searches for saddles and their ends with a learned potential, and not DFT (116 atoms): 20 s on one shared H100.", "rev-vdW-DF2 force constants of an adsorbate by finite differences in our DFT code, 2 runs (116 atoms): 345 to 391 s each on 16 vCPUs (AMD EPYC)."]}